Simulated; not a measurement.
{"property": "adsorption energy", "adsorbate": "Pt(MeCp)Me3", "adsorbate_name": "trimethyl(methylcyclopentadienyl)platinum", "adsorbate_formula": "C9H16Pt", "surface": "bare Cu(111)", "series": ["Adsorption of compounds of Pt on bare Cu(111), changing the ligands", "Adsorption of Pt(MeCp)Me3 on the close-packed faces of bare metals, changing the metal", "Adsorption of Pt(MeCp)Me3 on the metals, nitrides and oxides that meet in selective deposition, changing the surface"], "definition": "The energy of the slab with one adsorbate, less those of the relaxed clean slab and the free adsorbate, so that a negative one means binding. It has no zero-point, thermal or spin–orbit term.", "method": "Plane-wave PAW DFT, with a dipole correction and Gaussian smearing of 0.2 eV, extrapolated to none. r²SCAN+rVV10 relaxed the slabs at a cutoff of 570 eV with a shifted 2×2 mesh, and their energies are single points with a shifted 4×4 mesh. rev-vdW-DF2 and vdW-DF2 each relaxed the lowest structure and its references again, with no search of its own (so a looser form may be lower in it) and with the slab scaled to its own lattice, at 510 eV (570 for vdW-DF2). The free adsorbate is in a box, at Γ with 0.01 eV of smearing, relaxed from a conformer that the learned potential OrbMol chose. The DFT code's cutoffs are the middle of a smooth edge, and its single points have its search for lower electronic states. The slab's runs have no spin.", "slab": "The slab was cut from the bulk crystal, with 4 atomic layers. The lowest 2 are held at the bulk's places. Its cell has 64 Cu, and one adsorbate on one side, which is 1.14 per nm².", "search": "The learned potential PET-MAD with D3 and another learned potential proposed poses from 240 starts and 48 further moves. DFT took a few steps in 14 trials, and went on to relax 3. The search was for the whole molecule, and didn't look for its reactions, whose products may lie much lower. A further search with PET-MAD, from 80 more starts, let the molecule's ligands slip on its metal, and DFT's trials include its best whole poses. Starts were put in contact, so a barrier may lie between the gas and a structure here.", "known_errors": "Against 16 measured energies of NH₃ and small organic molecules on Cu, Ag, Au and Pt, r²SCAN+rVV10 failed our check. It missed them by 0.22 eV on average (31% of their mean), always binding too strongly, and changes between like cases by 0.22 eV (42%). The other methods' errors in the energies were 11% in rev-vdW-DF2, 34% in vdW-DF2 and 55% in RPBE (4 cases). None of those adsorbates had Pt. Against the RPA on its own structures, on Cu, Ru, Mo and TiN, r²SCAN+rVV10 bound molecules more strongly by 0.42 eV on average (44%, in 38 cases), and atoms and radicals by 0.45 eV (12%, in 17). rev-vdW-DF2 did so by 21% and 13%. In 70 random cases, two searches that were at least as thorough as this one differed by over 0.05 eV in five (by up to 1.2 eV, or about 50%), and in a sixth only one of them found a minimum with the molecule whole. So a lower structure is missed in a few per cent or more. In 25 cases, 1.3 to 2 times the area moved the energy by 0.02 eV on average (1%), and 0.19 at most. On ten metallic faces two more held layers moved CO's and O's energies by 0.06 eV on average (2%), and by 0.13 at most.", "adsorption_energy_eV": {"r²SCAN+rVV10": -0.94, "rev-vdW-DF2": -0.71, "vdW-DF2": -0.56}, "agreement": "The 3 functionals agree on the sign. They span 0.38 eV, or 40% of r²SCAN+rVV10's value.", "log10_of_the_desorption_rate_per_s": {"about": "Only an estimate, which takes the binding energy for the barrier. Its prefactor of 1e16 per second is assumed, and could be off by two or three powers of ten. Each 0.1 eV of error in the energy is about another, and r²SCAN+rVV10 mostly binds too strongly, so the true rate is probably higher, and may lie outside the range. A reaction may come first.", "150 °C": {"r²SCAN+rVV10": 5, "range_over_the_functionals": [5, 9]}, "300 °C": {"r²SCAN+rVV10": 8, "range_over_the_functionals": [8, 11]}}, "in_r²SCAN+rVV10": {"geometry": {"about": "A bond here is a distance within 0.4 Å of the sum of two covalent radii, or 0.3 Å with H, and a partial one within about 0.7 Å.", "binding": "Its C is near enough to the surface's Cu for a long or partial bond.", "bonds_to_the_surface": {"adsorbate C (which had bonds to 2 C, 1 H and 1 Pt) to surface Cu": {"ang": [2.62], "bond_index_ICOBI": [0.04]}}, "height_of_its_lowest_C_over_the_outermost_Cu_ang": 2.64, "its_most_changed_bonds_free_and_adsorbed_ang": {"Pt–C": [[2.327, 2.359], [2.328, 2.355], [2.332, 2.358], [2.349, 2.367]], "C–C": [[1.413, 1.424], [1.428, 1.435], [1.434, 1.441], [1.49, 1.488]]}, "largest_move_in_the_slab_but_for_H_ang": {"Cu": 0.05}, "shortest_distance_to_its_periodic_images_ang": 4.53}, "parts_of_the_energy_eV": {"straining_the_slab": 0.02, "straining_the_adsorbate": 0.03, "between_its_periodic_images_without_the_slab": -0.01, "joining_the_two_in_those_shapes": -0.98}, "rVV10's_term_within_the_whole_eV": -0.61, "bader_charges_e": {"net_on_the_adsorbate's_atoms": 0.04, "at_its_closest_bonds_before_and_after": {"adsorbate C (which had bonds to 2 C, 1 H and 1 Pt)": [-0.1, -0.15], "surface Cu": [-0.03, 0.05]}}, "dipole_of_the_free_adsorbate_debye": 1.8, "work_function_clean_and_covered_eV": [4.93, 4.11], "d_band_centre_of_the_clean_site_from_the_fermi_level_eV": {"Cu": -2.6}, "structure": {"about": "In Å, from the slab's nearest atom, with z along the outward normal.", "cell_ang": [[10.07, 0.0, 0.0], [-5.035, 8.721, 0.0], [0.0, 0.0, 27.0]], "adsorbate": ["Pt 0.30 3.39 4.82", "C 1.21 2.38 2.89", "C -0.12 1.86 3.06", "C -0.47 0.44 3.32", "C -1.02 2.94 2.91", "C -0.27 4.14 2.66", "C 1.11 3.79 2.66", "H 2.12 1.81 2.94", "H -1.51 0.34 3.65", "H 0.18 0.00 4.08", "H -0.36 -0.16 2.41", "H -2.10 2.88 2.98", "H -0.67 5.15 2.58", "H 1.94 4.47 2.56", "C 0.30 2.01 6.34", "H -0.55 1.35 6.18", "H 0.21 2.48 7.31", "H 1.23 1.44 6.29", "C -0.99 4.47 6.00", "H -1.91 3.89 6.14", "H -1.21 5.41 5.50", "H -0.55 4.68 6.98", "C 1.80 4.34 5.85", "H 1.74 5.41 5.65", "H 1.72 4.17 6.92", "H 2.75 3.95 5.49"], "nearest_atoms_of_the_slab": ["Cu 0.00 0.00 0.00", "Cu -0.01 4.38 0.06", "Cu 2.53 4.37 0.00", "Cu 1.28 2.17 0.04", "Cu -1.26 6.56 0.01", "Cu -1.28 2.18 0.02", "Cu -2.52 0.01 0.02", "Cu -1.26 -2.17 0.01", "Cu -2.53 4.37 0.00", "Cu 1.26 6.56 0.00", "Cu 3.79 2.18 0.01", "Cu 2.52 0.00 0.02", "Cu -3.78 2.19 0.02", "Cu 1.26 -2.17 0.02"]}}, "as_the_other_functionals_relaxed_it": {"rev-vdW-DF2": {"lattice_longer_by_percent": 1.3, "distance_from_its_C_to_Cu_ang": 2.72}, "vdW-DF2": {"lattice_longer_by_percent": 5.4, "binding": "No atom of it is within bonding distance of the surface, and it has no ordinary hydrogen bond.", "distance_from_its_H_to_Cu_ang": 2.73}}, "orbital_levels_from_the_vacuum_eV": {"about": "An empty level within 1.2 eV of the vacuum is left out.", "r²SCAN+rVV10": {"free_adsorbate": {"highest_filled": -5.28}}}, "runs_below": "They are those on the slab with its adsorbate, and any that ran out of memory. The references' had like inputs, and are left out with their warnings. The first steps were stopped after six on purpose, which the DFT code can call a failure.", "run_times": ["relaxations with a learned potential, and not DFT (90 atoms): 35 s on one shared H100.", "search for poses with the learned potential PET-MAD-S 1.6.0 and D3, 2 runs (90 atoms): 1,387 to 1,469 s each on 16 vCPUs (AMD EPYC).", "r²SCAN+rVV10 first steps from several poses in the DFT code, 4 runs (90 atoms): 572 to 2,376 s each on 8 vCPUs (AMD EPYC, Intel Xeon).", "r²SCAN+rVV10 relaxation, 4 runs (90 atoms): 576 to 1,028 s each on 8 vCPUs (AMD EPYC).", "r²SCAN+rVV10 single point (90 atoms): 777 s on 16 vCPUs (AMD EPYC).", "rev-vdW-DF2 relaxation (90 atoms): 301 s on 8 vCPUs (AMD EPYC).", "rev-vdW-DF2 single point (90 atoms): 96 s on 16 vCPUs (AMD EPYC).", "vdW-DF2 relaxation (90 atoms): 576 s on 8 vCPUs (AMD EPYC).", "vdW-DF2 single point (90 atoms): 182 s on 16 vCPUs (AMD EPYC)."]}